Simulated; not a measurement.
{"formula": "Ca4CeN4", "space_group": "C2/m", "property": "lattice thermal conductivity", "of": {"temperature_K": 300}, "method": {"name": "the phonons' Boltzmann equation with three-phonon, four-phonon and isotope scattering, and wave-like tunnelling between branches, on forces from r²SCAN", "program": "The DFT code, phono3py 4.13 and FourPhonon 1.3, with our own scripts for the force constants", "known_error": "In our test of r²SCAN near 300 K on 44 crystals that are bonded in three dimensions, it lay typically 13% above single crystals' measured values and 50% above polycrystals', and one in ten was off by a factor of 2."}, "notes": ["The crystal is taken as perfectly ordered, and any mixing of its elements on one kind of site, as in a solid solution, would usually lower the conductivity, and greatly if their masses differ widely.", "The conductivity is a mean over directions, for the perfect lattice as it is at 0 K, whether or not that survives to this temperature.", "The force constants were fitted to the forces in 158 randomly displaced supercells, with Born charges found by perturbation theory with r²SCAN.", "The strongest bonds set the cubic forces' share, which says little of a loosely held atom.", "The carriers' medians are weighted by the heat that each mode carries, and that of the free path needn't be the product of the other two. These medians follow whichever modes still carry the heat, so more scattering can raise them.", "Branches are counted from the lowest at each wavevector.", "The phonons' mesh has 1,050 wavevectors, and a listed mode's share of the heat is that of all its equivalent wavevectors together. The modes nearest Γ also stand for the longer waves that the mesh misses, so their shares, and those of the lowest frequencies, depend on the mesh.", "Tunnelling between branches is in the conductivity, and is left out of the shares of the heat and of the medians.", "An element's sites are numbered in the order in which the structure lists them.", "Wavevectors q are in the reciprocal axes of the conventional cell."], "values": {"conductivity_W_per_m_K": 4.4, "conductivity_by_axis_W_per_m_K": {"a": 3.7, "b": 6.0, "c": 3.7}, "principal_conductivities_W_per_m_K": [3.4, 3.8, 6.0], "isotopically_pure_conductivity_W_per_m_K": 4.4, "conductivity_in_100_nm_grains_W_per_m_K": 3.1, "conductivity_by_axis_within_one_100_nm_grain_W_per_m_K": {"a": 2.5, "b": 4.5, "c": 2.2}, "frequency_below_which_heat_is_carried_in_100_nm_grains_cm-1": {"50%": 89, "90%": 242}, "percent_of_heat_by_the_lowest_three_branches_in_100_nm_grains": 64, "lattice_thermal_diffusivity_mm2_per_s": 2.2, "isochoric_heat_capacity_MJ_per_m3_K": 2.01, "heat_carriers": {"median_free_path_nm": 28, "median_speed_km_per_s": 3.3, "median_lifetime_ps": 7.2, "percent_of_heat_capacity_that_carries_half_the_heat": 0.77}, "frequency_below_which_heat_is_carried_cm-1": {"50%": 62, "90%": 204}, "percent_of_heat_by_frequency_cm-1": {"0 to 50": 38, "50 to 100": 33, "100 to 150": 9, "150 to 200": 10, "200 to 250": 4, "250 to 300": 2, "over 300": 4}, "percent_of_heat_by_branch": {"1": 20, "2": 33, "3": 22, "4": 3, "5": 2, "6": 2, "7 to 27": 17}, "modes_that_carry_the_most_heat": [{"branch": 2, "at": "q = (0, 1/15, 0)", "equivalent_wavevectors": 2, "frequency_cm-1": 23, "speed_km_per_s": 3.8, "lifetime_ps": 120, "percent_of_heat": 3.9}, {"branch": 2, "at": "q = (1/5, 1/15, −1/7)", "equivalent_wavevectors": 4, "frequency_cm-1": 37, "speed_km_per_s": 4.1, "lifetime_ps": 56, "percent_of_heat": 3.5}, {"branch": 2, "at": "q = (0, 0, 1/7)", "equivalent_wavevectors": 2, "frequency_cm-1": 23, "speed_km_per_s": 3.5, "lifetime_ps": 130, "percent_of_heat": 3.5}, {"branch": 1, "at": "q = (0, 0, 1/7)", "equivalent_wavevectors": 2, "frequency_cm-1": 21, "speed_km_per_s": 3.4, "lifetime_ps": 100, "percent_of_heat": 2.6}, {"branch": 3, "at": "q = (1/5, 0, −1/7)", "equivalent_wavevectors": 2, "frequency_cm-1": 39, "speed_km_per_s": 6.0, "lifetime_ps": 28, "percent_of_heat": 2.1}, {"branch": 1, "at": "q = (1/5, 0, −1/7)", "equivalent_wavevectors": 2, "frequency_cm-1": 19, "speed_km_per_s": 3.2, "lifetime_ps": 94, "percent_of_heat": 2.1}, {"branch": 1, "at": "q = (1/5, 1/15, −1/7)", "equivalent_wavevectors": 4, "frequency_cm-1": 30, "speed_km_per_s": 3.3, "lifetime_ps": 46, "percent_of_heat": 1.9}, {"branch": 3, "at": "q = (0, 1/15, 1/7)", "equivalent_wavevectors": 4, "frequency_cm-1": 56, "speed_km_per_s": 6.2, "lifetime_ps": 13, "percent_of_heat": 1.8}], "heat_capacity_weighted_anharmonic_linewidth_percent_of_frequency": 3.1, "cubic_forces_at_classical_thermal_displacements_percent_of_harmonic": 15, "four_phonon_percent_of_heat_carrying_phonons_scattering": 6, "tunnelling_percent_of_conductivity": 8}, "structure": {"cell": {"a": 11.791, "b": 3.59, "c": 8.854, "beta": 121.24}, "sites": [["Ca", "4i", 0.2046, 0, 0.8184], ["Ca", "4i", 0.3752, 0, 0.6203], ["Ce", "2a", 0, 0, 0], ["N", "4i", 0.2117, 0, 0.2953], ["N", "4i", 0.417, 0, 0.1]], "relaxed_in": "r²SCAN", "starting_structure": "a calculated one from the Alexandria database"}, "ground_state": {"method": "r²SCAN", "program": "dft", "energy_above_hull_meV_per_atom": 40, "magnetic_order": "none"}, "notes_on_the_results": {"notes": ["The direction of the lowest principal value lies 28° from the normal to b and c.", "The conductivity would be 7% higher without four-phonon scattering, and unchanged in the relaxation-time approximation.", "Our own correction for the longest sound waves, which phono3py's mesh samples poorly, gives 13% of the conductivity.", "The grains' walls are taken to scatter every phonon. The conductivity in grains includes 0.33 W/(m K) of tunnelling, which was calculated again with the walls' scattering added to the modes' widths. The values by axis within one grain include tunnelling.", "Tunnelling isn't calculated again for the mean values without four-phonon scattering and with one isotope of each element, but is held at 0.33 W/(m K).", "By the fitted force constants, the lowest optical mode at Γ is 132 cm⁻¹, moving the atoms mostly along b, with 56% of its kinetic energy on Ce and 38% on Ca (33% on Ca1); and the lowest mode of the waves that double the cell, at q = (0, 0, 1/2), is 55 cm⁻¹, moving the atoms mostly along a, with 55% of its kinetic energy on Ce, 33% on Ca (24% on Ca1) and 12% on N. A mode can be low because its atoms are heavy, so these shares needn't show which atom is held most loosely.", "A separate calculation of its harmonic spectrum, by frozen waves, found no imaginary mode at its own wavevectors.", "The remaining notes are on the crystal's structure and ground state.", "At its size, the gap in r²SCAN is typically 20 to 40% too narrow, by our tests, and can be under half the real one."]}, "run_times": {"this_property": ["Drawing of randomly displaced supercells: 2 s on 4 vCPUs (AMD EPYC).", "r²SCAN single point, 98 runs: from 20 s (27 atoms, 2×2×2 k-mesh) to 72 s (36 atoms, 12 k-points) on 4 vCPUs (Intel Xeon), summing to 67 min.", "r²SCAN single point, 64 runs: from 8 s (45 atoms, 2×2×2 k-mesh) to 27 s (45 atoms, 10 k-points) on 16 vCPUs (Intel Xeon), summing to 18 min.", "r²SCAN DFPT permittivity and Born charges with their ground state (9 atoms, 144 k-points, 192-point k-mesh for the field's response in a reduced basis, 1,680-point k-mesh for the sum of the electric susceptibility): 2.6 min on 16 vCPUs (Intel Xeon).", "phono3py and FourPhonon, phonon Boltzmann transport with three-phonon scattering and randomly sampled four-phonon processes, after a fit of force constants to given forces (9 atoms, 1,050 three-phonon q-points): 5.2 min on 16 vCPUs (AMD EPYC).", "Together these used 11 vCPU-hours."]}}